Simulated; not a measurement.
{"formula": "Sr2Ca6RhPt", "space_group": "Fm-3m", "property": "Bader charges", "method": {"name": "r²SCAN, with Bader's analysis of the density", "program": "our DFT code", "known_error": "In our tests on over 100 crystals, our DFT code's and VASP's mean charges of an element differed by 0.01 e in the median, and by about 0.3 e at most, in perchlorates, where our DFT code's match a calculation with all the electrons."}, "notes": ["A Bader charge is not an oxidation state: in a salt it's usually smaller, and in an alloy it also counts how the atoms share the space.", "Our own script averages the atoms' charges, and gives any maximum of the density on a bond between two like atoms of a non-metal or metalloid to those atoms.", "The values leave out spin–orbit coupling.", "The remaining notes are on the crystal's structure and ground state.", "r²SCAN can give a metal moments that are too large, or that the real one lacks, and can choose the wrong order."], "caution": "Some of these results are doubtful; see the notes after them.", "structure": {"cell": {"a": 11.363}, "sites": [["Sr", "8c", 0.25, 0.25, 0.25], ["Ca", "24e", 0.2477, 0, 0], ["Rh", "4a", 0, 0, 0], ["Pt", "4b", 0.5, 0.5, 0.5]], "relaxed_in": "r²SCAN", "starting_structure": "a calculated one from the Alexandria database"}, "values": {"mean_charges_e": null}, "ground_state": {"method": "r²SCAN", "program": "our DFT code", "energy_above_hull_meV_per_atom": 35, "magnetic_order": "ferromagnetic", "kind_of_order_is_decided_in_this_method": false}, "notes_on_the_results": {"notes": ["A run for this analysis departs from the ground state's: a moment differs by 0.46 μB. So one of the two isn't converged, or they are in different states. For that reason its figures, which follow, don't count as the crystal's values.", "Bader charges, in e, as each element's mean: Sr +0.63, Ca +1.06, Rh −4.06 and Pt −3.57.", "The atoms' regions have mean volumes, in Å³, of: Sr 39.9, Ca 22.2, Rh 80.3 and Pt 73.2.", "The remaining notes are on the crystal's structure and ground state.", "The magnetic order is undecided, since a rougher run with opposed spins, which are slight within the atomic spheres, ended near or below parallel spins and wasn't followed up."]}, "run_times": {"this_property": ["Our DFT code, r²SCAN single point with Bader charges, 2 runs (10 atoms, 6×6×6 k-mesh, spin-polarised): 56 to 58 s each on 4 vCPUs (AMD EPYC)."]}}